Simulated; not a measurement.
{"formula": "CePa2Pu3P6", "space_group": "C2/m", "property": "relaxed structure and formation energy", "method": {"name": "r²SCAN", "program": "dft", "known_error": "On compounds of Pa to Cm in our tests, with or without rVV10, it missed over 50 measured formation enthalpies by 0.07 to 0.08 eV per atom and 147 volumes by 2.2% on average."}, "notes": ["A learned potential took the relaxation's first steps, and DFT finished it. No distortion of lower symmetry was looked for, except any that an order of spins or orbitals brings, so the crystal may be unstable against one.", "The hull is built from a list of measured and predicted phases of these elements, in the same method. Most of those were relaxed by a learned potential and then loosely by DFT, which in a few left the potential's cell as it was.", "In our tests the cohesive energies of Th to Cm missed by up to 1 eV per atom.", "The density takes Pu's mass number as 244.", "The states at the Fermi level are averaged over about 0.1 eV.", "A label such as Pu1 counts that element's sites, in the structure's order.", "Our list of phases has no other structure of this formula, so none was compared.", "Few compounds of Pa have been made, so a missing competing phase is likelier than usual.", "r²SCAN leaves the 4f electron of trivalent Ce at the Fermi level, which can make an insulator a metal. A partly filled 4f shell has several states in r²SCAN, and a calculation can end in one that is up to 0.1 eV per atom above the lowest.", "A partly filled 5f shell has several states in r²SCAN, and a calculation can end in one that is up to 0.1 eV per atom above the lowest, with another gap and another ranking of the magnetic orders. In our tests, r²SCAN's volumes for metals with moments on plutonium ran from 6% too small to 10% too large.", "The moments on plutonium are the spins alone, without the orbital moment, which opposes the spin and is usually as large or larger. The real moments on plutonium, and their order, may be quite different, and in many such metals they vanish. With five 5f electrons plutonium's real moment is about 1 μB at most, and with six it is zero, so a larger spin here doesn't mean a larger real moment.", "Protactinium and plutonium have no stable isotopes, so this crystal is radioactive.", "r²SCAN can give a metal moments that are too large, or that the real one lacks, and can choose the wrong order.", "The moment on Ce is the spin alone, without the orbital moment, which opposes the spin and is usually larger."], "caution": "Some of these results are doubtful; see the notes after them.", "values": {"formation_energy_eV_per_atom": -1.562, "energy_above_hull_meV_per_atom": 2, "cohesive_energy_eV_per_atom": 5.46, "band_gap_eV": 0.0, "states_at_fermi_level_per_eV_per_atom": 0.55, "unenhanced_sommerfeld_coefficient_mJ_per_K2_per_mol_of_atoms": 1.29, "density_g_per_cm3": 9.04, "volume_Å3_per_atom": 23.28, "magnetic_order": "ferrimagnetic", "kind_of_order_is_decided_in_this_method": false, "net_moment_μB_per_formula_unit": 15.47, "dimensions_of_bonding": 3, "is_polar": false, "nearest_neighbours_Å": {"Pa–P": 2.81, "Pu–P": 2.82, "Ce–P": 2.89}, "neighbours": {"Ce": "6 P at 2.89 Å [CeP₆ octahedron]", "Pa": "6 P at 2.81 Å [PaP₆ octahedron]", "Pu1": "6 P (2 at 2.82 and 4 at 2.90 Å) [PuP₆ octahedron]", "Pu2": "6 P (2 at 2.84, 2 at 2.88 and 2 at 2.90 Å) [PuP₆ octahedron]", "P1": "2 Pa at 2.81 Å, 3 Pu (1 at 2.82 and 2 at 2.88 Å) and 1 Ce at 2.89 Å", "P2": "2 Pa at 2.81 Å, 3 Pu (1 at 2.84 and 2 at 2.90 Å) and 1 Ce at 2.89 Å"}, "shortest_distances_of_other_pairs_Å": {"Pu–Pu": 3.96}, "lowest_mixture_of_other_formulas": [{"formula": "PaPu2P3", "space_group": "Immm", "share_of_atoms": 0.5, "formation_energy_eV_per_atom": -1.53, "structure_is_from": "Alexandria"}, {"formula": "PaPuP2", "space_group": "R-3m", "share_of_atoms": 0.333, "formation_energy_eV_per_atom": -1.513, "structure_is_from": "Alexandria"}, {"formula": "CeP", "space_group": "Fm-3m", "share_of_atoms": 0.167, "formation_energy_eV_per_atom": -1.767, "structure_is_from": "the Materials Project"}], "energy_above_that_mixture_meV_per_atom": 2}, "structure": {"cell": {"a": 6.979, "b": 12.083, "c": 7.022, "beta": 109.35}, "sites": [["Ce", "2a", 0, 0, 0], ["Pa", "4g", 0, 0.333, 0], ["Pu", "2d", 0, 0.5, 0.5], ["Pu", "4h", 0, 0.1641, 0.5], ["P", "4i", 0.2613, 0, 0.7549], ["P", "8j", 0.2464, 0.3286, 0.7539]], "relaxed_in": "r²SCAN", "before_relaxation": {"source": "a calculated one from the Alexandria database", "space_group": "C2/m", "cell": {"a": 6.96, "b": 12.049, "c": 6.901, "beta": 109.63}, "sites": [["Ce", "2a", 0, 0, 0], ["Pa", "4g", 0, 0.333, 0], ["Pu", "2d", 0, 0.5, 0.5], ["Pu", "4h", 0, 0.1648, 0.5], ["P", "4i", 0.2566, 0, 0.7511], ["P", "8j", 0.2468, 0.3303, 0.7499]]}}, "notes_on_the_results": {"notes": ["Through its 6 P, Ce shares edges with 6 Pa and 6 Pu, and corners with 6 Pu. Through its 6 P, Pa shares edges with 3 Ce, 3 Pa and 6 Pu, and corners with 6 Pu. Through its 6 P, each Pu shares edges with 2 Ce, 4 Pa and 6 Pu, and corners with 2 Ce and 4 Pa.", "The formation energy is relative to fcc Ce, tetragonal Pa, distorted δ-Pu (not its usual form, antiferromagnetic in r²SCAN, unlike the real metal) and black P (measured enthalpies usually start from red P or else from white P, which lies higher).", "The magnetic order is undecided, since the lowest states are too close to rank with confidence.", "Spin–orbit coupling, which is left out, splits the 5f bands of protactinium and plutonium, and DFT can miss strong correlation in them, so the real states at the Fermi level may be quite different.", "Its bands and formation energy have no values with spin–orbit coupling, since the run with it ended with other moments than the run without, which may or may not be the coupling's doing. Those runs have no gap, with the coupling or without it."]}, "run_times": {"relaxation_and_ground_state": ["The learned potential PET-OMat, first guess at the structure, which DFT may not use (12 atoms): 11 s on 4 vCPUs (AMD EPYC).", "r²SCAN single point (12 atoms, 32 k-points, spin-polarised): 4.4 min on 4 vCPUs (Intel Xeon).", "r²SCAN single point, 23 runs (spin-polarised): from 57 s (12 atoms, 180 k-points, light settings) to 35 min (24 atoms, 72 k-points, light settings) on 16 vCPUs (Intel Xeon), summing to 2.3 h.", "r²SCAN single point (24 atoms, 90 k-points, spin-polarised, light settings): 12 min on 32 vCPUs (Intel Xeon).", "r²SCAN relaxation, 2 runs (spin-polarised): 6.5 min (12 atoms, 160 k-points, 8 steps) and 19 min (24 atoms, 144 k-points, 4 steps) on 16 vCPUs (Intel Xeon).", "r²SCAN single point, with its SCF unconverged (24 atoms, 72 k-points, spin-polarised, light settings): 6.5 min on 16 vCPUs (Intel Xeon).", "r²SCAN single point with band energies (12 atoms, 288 k-points, bands at 230 k-points, spin-polarised): 3.1 min on 16 vCPUs (Intel Xeon).", "r²SCAN single point with density of states (12 atoms, 84 k-points, 672-point k-mesh for the density of states, spin-polarised): 80 s on 16 vCPUs (Intel Xeon).", "r²SCAN+SOC single point with density of states (12 atoms, 84 k-points, 672-point k-mesh for the density of states): 2.1 h on 16 vCPUs (Intel Xeon).", "Together these used 86 vCPU-hours."]}}